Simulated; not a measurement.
{"formula": "AgInGeTe4", "space_group": "I-4", "property": "point defect", "of": {"defect": "F on Te's site"}, "method": {"name": "r²SCAN+rVV10 supercell at one k-point, searched from several starting structures in PBEsol, corrected for its size, and set against HSE06's band edges", "program": "VASP 6.6.1, with our DFT code for the band edges and the permittivity, and pydefect 0.10.1 for the correction"}, "notes": ["Charges from +1 to −1 were calculated, in a supercell of 56 atoms whose images lie 12.3 Å apart. There, at one mean-value k-point, away from Γ, VASP relaxed eleven defect structures with PBEsol, and then, with r²SCAN+rVV10, the best at each charge that the defect held. A relaxation stops, often at its first step in the second functional, once it is predicted to gain under 4 meV more in the first or 8 meV in the second, and that gain is counted. One that runs out of steps may have up to 50 meV left. The size correction (after Kumagai and Oba) uses a static permittivity of 13.3 to 14.3 by axis.", "F₂ is taken as no richer than at 1000 K and 1 bar, and all else is at 0 K.", "Only the nearest neighbours are listed, so longer bonds may be left out.", "The remaining notes are on the crystal's structure and ground state.", "r²SCAN+rVV10 puts Cu's and Ag's filled d levels too high, so such a compound's gap is typically 0.6 to 1.1 eV too narrow, and can close.", "With spin–orbit coupling a gap in r²SCAN+rVV10 is usually too narrow, so it needn't be nearer the real one than the gap without."], "values": {"host_band_gap_eV": 1.35, "stable_charges": [1, -1], "transition_levels": [{"charges": "+1/-1", "above_valence_band_eV": 0.55, "below_conduction_band_eV": 0.8}], "formation_energy_with_fermi_level_at_valence_band_top_eV": {"+1": 0.94, "0": 1.62, "-1": 2.03}, "formation_energy_with_fermi_level_in_mid_gap_eV": 1.35, "growth_for_these_energies": {"favours_the_defect": "most", "chemical_potentials_from_elements_at_0_K_eV": {"F": -3.43, "Te": -0.09}, "in_equilibrium_with": ["solid AgInTe₂ from the Materials Project", "solid Ag₂Te from the Materials Project", "solid InF₃ from the Materials Project", "solid GeTe from Alexandria"]}, "capture_of_a_carrier": {"charge_before": 0, "captures": "hole", "zero_phonon_line_eV": 0.68, "relaxation_energy_eV": 0.41, "mean_phonon_energy_meV": 13, "huang_rhys_factor": 31.2, "classical_barrier_to_nonradiative_capture_eV": 0.05, "emission_peak_if_radiative_eV": null, "emission_width_at_300_K_eV": null}}, "structure": {"cell": {"a": 6.145, "c": 11.901}, "sites": [["Ag", "2a", 0, 0, 0], ["In", "2c", 0, 0.5, 0.25], ["Ge", "2b", 0, 0, 0.5], ["Te", "8g", 0.2054, 0.2677, 0.6329]], "relaxed_in": "r²SCAN+rVV10", "starting_structure": "a guess, made by putting other elements into another crystal's structure, and relaxing or resizing it with learned potentials"}, "ground_state": {"method": "r²SCAN+rVV10", "program": "our DFT code", "energy_above_hull_meV_per_atom": 0, "magnetic_order": "none"}, "notes_on_the_results": {"notes": ["Aligned by the mean electrostatic potential, HSE06's valence-band top lies 0.22 eV below r²SCAN+rVV10's, and its conduction-band bottom 0.20 eV above r²SCAN+rVV10's, whose gap is 0.93 eV with the supercell's settings. These values leave out spin–orbit coupling, which narrows the ground state's gap by 0.24 eV. Unless it is said below, a deep level stays put while those edges move, so its depth changes by that edge's shift.", "The level (+1/−1) takes more than one electron at once (negative U), and there the charge 0 lies 0.14 eV higher.", "At a charge of +1, it has 1 Ge at 1.92 Å and 1 In at 2.38 Å, where Te had 1 Ge at 2.61 Å, 1 Ag at 2.80 Å and 1 In at 2.82 Å (of which 1 Ag is now 3.99 Å away), and lies 1.3 Å off the site. At a charge of −1, it has 1 In at 2.06 Å, 1 Ag at 2.57 Å and 1 Ge at 2.81 Å, where Te had 1 Ge at 2.61 Å, 1 Ag at 2.80 Å and 1 In at 2.82 Å, and lies 1.4 Å off the site.", "At a charge of 0 the defect can capture a hole from the valence-band top, which frees 0.68 eV. The atoms then move, by 7.7 amu^½ Å in mass-weighted distance, and give 0.41 eV to phonons, so the emission peaks at 0.28 eV. By the forces that set off that motion, the phonons' mean energy is 13 meV, and so the Huang–Rhys factor is 31. That makes the band 0.17 eV wide at half its height in the cold, and 0.35 eV at 300 K. The two states' parabolas cross 0.05 eV up, which is the classical barrier to capture without light. Any error in HSE06's gap passes into these energies. This capture is at the level (+1/0), 0.68 eV above the valence-band top and 0.66 eV below the conduction-band bottom. That isn't among the levels above, since the state at a charge of 0 misses being stable by 0.14 eV where it comes nearest. In that state, with one unpaired electron and 54% of the atoms' spin on one Te and one Ge, it has 1 In at 2.13 Å and 1 Ge at 2.13 Å, where Te had 1 Ge at 2.61 Å, 1 Ag at 2.80 Å and 1 In at 2.82 Å (of which 1 Ag is now 3.86 Å away), and lies 1.3 Å off the site. Stiff modes rule the phonons' mean energy, so the Huang–Rhys factor is a lower bound. By these energies so much of what the capture frees goes to phonons that it would hardly give light, so its peak and width are only for information. In our tests in GaN, this method's emission peaks were 0.15 to 0.9 eV too low."], "on_the_method": {"known_error": "Twenty donors' levels were 0.15 eV from measured ones on average, but the seven deeper than 0.1 eV were 0.4 off and the worst 1.4; formation energies were 0.5 eV off for Schottky and Frenkel pairs, nearly all in halides, and a like calculation of neutral oxygen vacancies was 0.8 eV off."}}, "run_times": {"this_property": ["Our DFT code, r²SCAN single point, 2 runs (7 atoms): 10 s (4×4×4 k-mesh) and 28 s (200 k-points) on 4 vCPUs (AMD EPYC).", "Our DFT code, r²SCAN single point with band energies, 2 runs (7 atoms, 5×5×5 k-mesh): 14 s (bands at 6 k-points) and 27 s (bands at 87 k-points) on 4 vCPUs (AMD EPYC).", "Our DFT code, HSE06 single point with band energies (7 atoms, 75 k-points, bands at 2 k-points): 72 s on 16 vCPUs (AMD EPYC).", "Our DFT code, HSE06 single point (7 atoms, 75 k-points): 80 s on 16 vCPUs (AMD EPYC).", "Our DFT code, r²SCAN single point with band energies (7 atoms, 75 k-points, bands at 4 k-points): 8 s on 4 vCPUs (AMD EPYC).", "Our DFT code, r²SCAN DFPT Γ-point phonons, permittivity and Born charges with their ground state (7 atoms, 5×5×5 k-mesh, 7×7×7 k-mesh for the density and further k-points of its own for the field's response): 2.8 min on 16 vCPUs (AMD EPYC).", "pydefect, finite-size charge corrections, 12 runs: 2 to 3 s each on 4 vCPUs (Intel Xeon), summing to 26 s.", "Its runs, timed or not, include those on the perfect crystal, and any on an element, but not those behind its hull of competing phases."]}}